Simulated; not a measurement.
{"formula": "Sr2CoHfO6", "space_group": "P4/mmm", "property": "phonon spectrum", "method": {"name": "harmonic phonons by finite displacements in r²SCAN+U", "program": "Our DFT code for the forces and phonopy 4.13 for the interpolation, with our own scripts for the force constants and sums", "known_error": "In our tests of r²SCAN, 11 of 136 crystals with a measured structure had an imaginary mode, and in 7 crystals whose lowest mode was at 20i to 73i cm⁻¹, VASP's lay within 9 cm⁻¹ of it."}, "notes": ["The force constants are from frozen waves at 6 distinct wavevectors, on a superlattice that is at least 8 Å across.", "The electrons are smeared by 0.15 eV, which weakens any anomaly that comes from the Fermi surface.", "The zone's boundary is listed only where a wave doubles the cell.", "r²SCAN can invent an imaginary mode in a magnetic metal: in our test it gave a stable ferromagnet (hcp Co) a large one, in two programs.", "The k-points can move a metal's low modes far: in our tests a denser mesh raised one by half in one metal, and made a large imaginary one real in another.", "The dispersion's lines are in the reciprocal axes of the conventional cell, and run from Γ up to the wave that doubles the primitive cell. A point with * is interpolated, which is least sure for the lowest branches, and can make a real mode imaginary. On a superlattice under 10 Å across, a low mode with * can be off by half or more, as one was in our test of HfVGe.", "A negative frequency is an imaginary one.", "The values leave out spin–orbit coupling.", "The remaining notes are on the crystal's structure and ground state.", "r²SCAN+U can choose the wrong magnetic order, or give one to a crystal that really has none."], "caution": "Some of these results are doubtful; see the notes after them.", "structure": {"cell": {"a": 4.053, "c": 7.739}, "sites": [["Sr", "2g", 0, 0, 0.2263], ["Co", "1c", 0.5, 0.5, 0], ["Hf", "1d", 0.5, 0.5, 0.5], ["O", "2e", 0, 0.5, 0.5], ["O", "2f", 0, 0.5, 0], ["O", "2h", 0.5, 0.5, 0.2326]], "relaxed_in": "r²SCAN+U (U = 2.3 eV on Co)", "starting_structure": "a calculated one from the Alexandria database"}, "values": {"has_imaginary_modes": true, "most_imaginary_frequency_cm-1": -295, "most_imaginary_at": "A", "highest_frequency_cm-1": 912, "optical_frequencies_at_gamma_cm-1": [75, 75, 84, 91, 91, 101, 137, 137, 147, 147, 154, 167, 180, 180, 250, 250, 263, 272, 272, 290, 417, 447, 447, 625, 625, 646, 751], "frequencies_at_zone_boundary_cm-1": {"A": [-295, -287, -165, 66, 66, 86, 86, 99, 111, 116, 116, 136, 136, 136, 151, 256, 256, 268, 268, 335, 350, 350, 358, 376, 376, 402, 459, 650, 698, 912], "R": [-260, 73, 87, 89, 93, 95, 103, 119, 119, 124, 130, 161, 177, 187, 196, 223, 238, 251, 261, 264, 292, 303, 367, 377, 412, 442, 510, 617, 669, 875], "M": [-249, -166, -110, -110, 96, 99, 99, 108, 108, 110, 111, 137, 137, 218, 218, 257, 257, 266, 266, 322, 322, 341, 350, 388, 388, 409, 565, 622, 698, 905], "X": [-158, -96, 58, 86, 92, 93, 95, 104, 117, 145, 158, 164, 171, 194, 208, 236, 248, 253, 254, 265, 276, 302, 374, 376, 415, 439, 586, 617, 631, 862], "Z": [59, 59, 61, 61, 91, 91, 107, 113, 119, 140, 142, 142, 162, 162, 176, 176, 198, 248, 251, 251, 257, 257, 289, 416, 450, 450, 559, 625, 625, 822]}, "dispersion_cm-1": {"(ζ, 0, 0)": {"ζ = 0": [0, 0, 0, 75, 75, 84, 91, 91, 101, 137, 137, 147, 147, 154, 167, 180, 180, 250, 250, 263, 272, 272, 290, 417, 447, 447, 625, 625, 646, 751], "ζ = 1/4*": [32, 62, 64, 77, 90, 91, 92, 115, 125, 133, 152, 157, 162, 162, 199, 213, 218, 246, 251, 268, 269, 274, 354, 374, 412, 443, 622, 634, 639, 784], "ζ = 1/2": [-158, -96, 58, 86, 92, 93, 95, 104, 117, 145, 158, 164, 171, 194, 208, 236, 248, 253, 254, 265, 276, 302, 374, 376, 415, 439, 586, 617, 631, 862]}, "(ζ, ζ, 0)": {"ζ = 0": [0, 0, 0, 75, 75, 84, 91, 91, 101, 137, 137, 147, 147, 154, 167, 180, 180, 250, 250, 263, 272, 272, 290, 417, 447, 447, 625, 625, 646, 751], "ζ = 1/4*": [-29, 43, 60, 73, 94, 95, 100, 102, 106, 123, 141, 145, 176, 209, 213, 216, 217, 226, 236, 298, 327, 330, 350, 365, 381, 405, 604, 633, 668, 812], "ζ = 1/2": [-249, -166, -110, -110, 96, 99, 99, 108, 108, 110, 111, 137, 137, 218, 218, 257, 257, 266, 266, 322, 322, 341, 350, 388, 388, 409, 565, 622, 698, 905]}, "(0, 0, ζ)": {"ζ = 0": [0, 0, 0, 75, 75, 84, 91, 91, 101, 137, 137, 147, 147, 154, 167, 180, 180, 250, 250, 263, 272, 272, 290, 417, 447, 447, 625, 625, 646, 751], "ζ = 1/4*": [36, 36, 70, 73, 73, 90, 90, 104, 105, 140, 140, 152, 153, 153, 179, 179, 180, 250, 250, 257, 265, 265, 289, 417, 449, 449, 595, 625, 625, 794], "ζ = 1/2": [59, 59, 61, 61, 91, 91, 107, 113, 119, 140, 142, 142, 162, 162, 176, 176, 198, 248, 251, 251, 257, 257, 289, 416, 450, 450, 559, 625, 625, 822]}}, "density_of_states": {"bin_width_cm-1": 50, "percent_of_modes": [1, 15, 15, 12, 11, 8, 6, 7, 5, 0, 1, 1, 4, 3, 0, 1, 1, 1, 0], "percent_imaginary": 5.7}, "mean_frequency_cm-1": null, "zero_point_energy_meV_per_atom": null, "vibrational_entropy_J_per_K_mol_atoms": null, "isochoric_heat_capacity_J_per_K_mol_atoms": null}, "ground_state": {"method": "r²SCAN+U", "program": "our DFT code", "energy_above_hull_meV_per_atom": 73, "magnetic_order": "ferromagnetic"}, "notes_on_the_results": {"notes": ["The imaginary modes weren't calculated again with more k-points, although too few can make one where the bands are steep.", "There are imaginary modes at 4 of the 6 wavevectors that were calculated. The lowest calculated mode is 295i cm⁻¹ at A. It has 100% of its kinetic energy on O, and moves the atoms mostly perpendicular to c. O moves furthest. So the crystal, as calculated, would distort at 0 K.", "The sums over the modes don't count as values, since they need every mode to be real. With every imaginary mode, which is 5.7% of all, taken as a real one of the same size, the sums over the zone give a mean frequency of 264 cm⁻¹, a zero-point energy of 49.1 meV per atom, and at 298 K an entropy of 27.4 and a heat capacity of 21.2 J/(K·mol of atoms). The lowest gap in the spectrum runs from 450 to 459 cm⁻¹.", "It's calculated as a metal, without LO–TO splitting, so if the real crystal has a gap, the top of each band of modes may be too low.", "The forces are those of its calculated ferromagnetic order at 0 K.", "The remaining notes are on the crystal's structure and ground state.", "Another structure of this formula, one from the Materials Project in space group Fm-3m, lies 32 meV per atom below the crystal.", "The Co ions lie on a symmetry axis and, by a rough count from the net moment, may have their d level partly filled, and no run started from a Jahn–Teller distortion that alternates from ion to ion. So r²SCAN+U could have missed a gap that needs such a distortion, or an order of the orbitals or charges.", "The crystal comes out as a metal with its U, which suits insulators: a U favours moments, and an order of charges or orbitals that would open a gap can be missed."]}, "run_times": {"this_property": ["Our DFT code, r²SCAN+U single point (10 atoms, 512 k-points, spin-polarised): 35 s on 4 vCPUs (AMD EPYC).", "Our DFT code, r²SCAN+U single point, 33 runs (spin-polarised): from 36 s (10 atoms, 512 k-points) to 2.7 min (20 atoms, 256 k-points) on 16 vCPUs, summing to 40 min.", "phonopy, phonon spectrum and thermal properties from given force constants (10 atoms): 2 s on 4 vCPUs (AMD EPYC).", "phonopy, phonon density of states from given force constants (10 atoms): 2 s on 4 vCPUs (AMD EPYC).", "phonopy, phonon dispersion from given force constants (10 atoms): 1 s on 4 vCPUs (AMD EPYC).", "Together these used 11 vCPU-hours."]}}